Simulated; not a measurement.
{"formula": "Au14ZnSn", "space_group": "P4/mmm", "property": "Mössbauer parameters", "of": {"nucleus": "119Sn"}, "method": {"name": "r²SCAN", "program": "dft", "known_error": "In our tests its isomer shifts missed 27 measured ones by 0.12 mm/s on average, and its splittings were typically a quarter off, and too large for tin(II)."}, "notes": ["The parameters are for atoms at rest. Velocities are for the γ ray of 23.87 keV. The splitting has the sign of eQVzz, for the excited level's tabulated quadrupole moment Q of −132 mb (Stone, IAEA, INDC(NDS)-0833, 2021).", "The isomer shift is against CaSnO₃ or SnO₂, from the density at the nucleus by a straight line that is fitted to the measured shifts of 27 sites. How well it ranks similar crystals hasn't been tested.", "Spin–orbit coupling is left out, which can move the gradients at and beside Au and Sn. In our tests it moved some heavy elements' by next to nothing, and Bi's in Bi₂Se₃ by over half."], "structure": {"cell": {"a": 5.853, "c": 8.243}, "sites": [["Au", "1a", 0, 0, 0], ["Au", "1c", 0.5, 0.5, 0], ["Au", "2e", 0, 0.5, 0.5], ["Au", "2f", 0, 0.5, 0], ["Au", "8r", 0.2455, 0.2455, 0.2522], ["Zn", "1b", 0, 0, 0.5], ["Sn", "1d", 0.5, 0.5, 0.5]], "relaxed_in": "r²SCAN", "starting_structure": "a calculated one from the Alexandria database"}, "values": {"sites": {"Sn": {"isomer_shift_mm_per_s": 1.93, "quadrupole_splitting_mm_per_s": -0.07, "Vzz_1e21_V_per_m2": 0.82, "asymmetry": 0, "Vzz_axis": "along c"}}}, "ground_state": {"method": "r²SCAN", "program": "dft", "energy_above_hull_meV_per_atom": 35, "magnetic_order": "none"}, "notes_on_the_results": {"notes": ["At Sn, a coarser mesh of k-points changes the quadrupole splitting by 0.01 mm/s.", "By Löwdin's projections, Sn's valence shell holds 1.63 s and 3.05 p electrons, of which the p orbital along the axis of Vzz holds 1.01 electrons, and the two across it 1.02 each on average. These counts move charge from anions to cations, so they compare only between sites with like neighbours, and to about 0.03 electron. In our tests an imbalance of under 0.2 electron followed the gradient poorly. In a few test crystals an s electron was worth about +3.6 mm/s of shift, and a p electron −0.4."]}, "run_times": {"this_property": ["r²SCAN single point with electric field gradients (16 atoms, 640 k-points): 30 s on 16 vCPUs (Intel Xeon).", "r²SCAN single point with electric field gradients (16 atoms, 288 k-points): 47 s on 4 vCPUs (Intel Xeon).", "r²SCAN single point (16 atoms, 768 k-points): 48 s on 16 vCPUs (Intel Xeon).", "Together these used 24 vCPU-minutes."]}}